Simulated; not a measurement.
{"formula": "VW3Cr4", "space_group": "P4/mmm", "property": "magnetic ground state among collinear orders", "method": {"name": "r²SCAN", "program": "dft", "known_error": "On metals of V to Ni other than oxides and halides in our tests, it told rightly whether a magnet has a net moment or is an antiferromagnet in 82 of 96, made strong magnets' net moments 14% too large on average, and gave moments to 13 of 22 that have no magnetic order. Its competing phases and elements may have used any of our builds. Put on one zero, their energies agreed within 0.13 meV per atom in nine of ten, but about one magnetic run in fifty ended in another state."}, "notes": ["The moments are spins alone, and a site's is that within a sphere whose radius is about 0.4 of its atom's shortest bond.", "A label such as W1 counts that element's sites, in the structure's order.", "The values with spin–orbit coupling rest on a further run, with no atom moved and the spins started along c. All the others leave it out.", "Moments that are too large can reverse the polarisation's sign, as they do in iron.", "r²SCAN puts the magnetic metals Cr, Fe and Co too low in energy beside many of their compounds, so one that has been made can seem unstable, most of all where that element is among its competing phases.", "In our tests r²SCAN made most magnetic metals' net moments too large, a few by over half. A weak moment can be several times too large, and even a large one may not be real."], "caution": "Some of these results are doubtful; see the notes after them.", "structure": {"cell": {"a": 2.998, "c": 11.954}, "sites": [["V", "1a", 0, 0, 0], ["W", "1b", 0, 0, 0.5], ["W", "2g", 0, 0, 0.2473], ["Cr", "2h", 0.5, 0.5, 0.1217], ["Cr", "2h", 0.5, 0.5, 0.374]], "relaxed_in": "r²SCAN", "starting_structure": "a calculated one from the Alexandria database"}, "values": {"magnetic_order": "ferrimagnetic", "kind_of_order_is_decided_in_this_method": true, "net_moment_μB_per_formula_unit": 0.92, "magnetisation_T": 0.099, "site_moments_μB": {"V": -1.07, "W1": -0.18, "W2": -0.3, "Cr1": 1.13, "Cr2": 0.42}, "spin_polarisation_at_fermi_level_percent": -27, "with_spin_orbit": {"sizes_of_spin_moments_μB": {"V": 1.06, "W": {"from": 0.18, "to": 0.3}, "Cr": {"from": 0.41, "to": 1.12}}, "net_spin_moment_μB_per_formula_unit": 0.94}, "without_it_on_the_same_k_points": {"sizes_of_spin_moments_μB": {"V": 1.05, "W": {"from": 0.18, "to": 0.3}, "Cr": {"from": 0.42, "to": 1.13}}, "net_spin_moment_μB_per_formula_unit": 0.96}, "list_of_orders": [{"order": "the ground state's order (spins opposed in all of the Cr1–V pairs at 2.57 Å and none of the Cr2–Cr2 pairs at 3.00 Å)", "energy_meV_per_magnetic_atom": 0}, {"order": "spins opposed in all of the Cr1–V pairs at 2.57 Å and 1/5 of the Cr2–Cr2 pairs at 3.00 Å", "energy_meV_per_magnetic_atom": 14.6}, {"order": "no moments", "energy_meV_per_magnetic_atom": 46}]}, "ground_state": {"method": "r²SCAN", "program": "dft", "energy_above_hull_meV_per_atom": 143}, "notes_on_the_results": {"notes": ["By their coarse meshes of k-points, the list's energies can be several meV off.", "The polarisation is averaged over about 0.1 eV, and is negative since it favours the minority spin.", "Spins are opposed in all of the Cr1–V pairs at 2.57 Å and in none of the Cr1–Cr1 pairs at 2.91 Å.", "This is the lowest state found from 37 collinear starts. The list's distances and energies, per magnetic atom, are from rougher runs with fewer k-points, on the structure relaxed from parallel spins. Some spins of a parallel start turned over by themselves, so there is no relaxed parallel state to compare with. The atoms that count as magnetic here are all of the V and half of the Cr."]}}